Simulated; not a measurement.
{"formula": "Sr2Mn3O8", "space_group": "C2/m", "property": "magnetic ordering temperature, exchange couplings and magnons", "method": {"name": "r²SCAN+U (U = 1.7 eV on Mn) fit to collinear orders' energies, with a classical Monte Carlo", "program": "The DFT code and UppASD 6.0.2", "known_error": "On oxides and fluorides with a U it was mostly too low, and came within a quarter of the measured ordering temperature for 7 of 9 in our first test but only 1 of 11 in a second, where it gave 0.1 to 2 times the measured one, and it was far too high for a ferromagnetic iodide."}, "notes": ["The couplings are from the energies of collinear orders, with the relaxed crystal held. 25 runs were made, in cells of up to 26 atoms. The k-meshes have 30 to 60 points.", "The Curie–Weiss temperature is much rougher than an ordering temperature, and can have the wrong sign where couplings compete.", "A coupling's neighbours are the number of such pairs that an atom of its first site has, on average.", "With the same couplings, quantum spins S would have mean-field and Curie–Weiss temperatures (S + 1)/S times as large as these classical ones.", "With a U the couplings and magnons may still be too strong. Classical spins order too low, which can hide that in the temperature.", "An element's sites are numbered as they come in the structure.", "The remaining notes are on the crystal's structure and ground state.", "In our tests on oxides, the gap in r²SCAN with a U missed measured ones by 0.5 eV on average, and was about as often too wide as too narrow.", "r²SCAN+U can choose the wrong magnetic order, or give one to a crystal that really has none."], "caution": "Some of these results are doubtful; see the notes after them.", "structure": {"cell": {"a": 11.607, "b": 5.912, "c": 5.023, "beta": 109.32}, "sites": [["Sr", "4i", 0.2769, 0, 0.8282], ["Mn", "2a", 0, 0, 0], ["Mn", "4h", 0, 0.2578, 0.5], ["O", "4i", 0.0915, 0, 0.3971], ["O", "4i", 0.4006, 0, 0.5274], ["O", "8j", 0.0928, 0.2198, 0.8845]], "relaxed_in": "r²SCAN+U (U = 1.7 eV on Mn)", "starting_structure": "a calculated one from the Alexandria database"}, "values": {"neel_temperature_K": 14, "mean_field_temperature_K": 33, "curie_weiss_temperature_K": 7.2, "model_keeps_the_order": true, "magnon_bandwidth_meV": 10.0, "fastest_magnon_speed_km_per_s": 1.7, "mean_spins_with_what_they_induce_μB": {"Mn1": 3.0, "Mn2": 3.0}, "chief_couplings": [{"pair": "Mn2–Mn2", "distance_Å": 2.86, "neighbours": 1, "spins": "opposed", "J_meV": 0.5}, {"pair": "Mn2–Mn2", "distance_Å": 3.05, "neighbours": 1, "spins": "parallel", "J_meV": 5.1}, {"pair": "Mn2–Mn2", "distance_Å": 5.02, "neighbours": 2, "spins": "parallel", "J_meV": 0.05}, {"pair": "Mn2–Mn2", "distance_Å": 5.78, "neighbours": 2, "spins": "opposed", "J_meV": -0.18}, {"pair": "Mn2–Mn2", "distance_Å": 5.88, "neighbours": 2, "spins": "parallel", "J_meV": -0.38}, {"pair": "Mn2–Mn2", "distance_Å": 5.91, "neighbours": 2, "spins": "opposed", "J_meV": -0.91}, {"pair": "Mn2–Mn2", "distance_Å": 6.51, "neighbours": 4, "spins": "half opposed", "J_meV": 0.04}, {"pair": "Mn1–Mn2", "distance_Å": 2.94, "neighbours": 4, "spins": "opposed", "J_meV": -0.84}, {"pair": "Mn1–Mn2", "distance_Å": 5.06, "neighbours": 4, "spins": "parallel", "J_meV": 0.59}, {"pair": "Mn1–Mn1", "distance_Å": 5.02, "neighbours": 2, "spins": "parallel", "J_meV": 0.89}]}, "ground_state": {"method": "r²SCAN+U", "program": "dft", "energy_above_hull_meV_per_atom": 17, "magnetic_order": "antiferromagnetic"}, "notes_on_the_results": {"notes": ["They are fitted to E = −Σ J e·e over pairs of unit vectors, so a positive J favours parallel spins. There are 16 couplings, out to 7.0 Å, which take in those of longer bonds. Of the couplings, 6 are too small to tell from none, and taken as none. The fit misses the energies by 0.04 meV per spin, where those energies span 7.4 meV per spin.", "All of one atom's couplings add up to: Mn1 +7.49, Mn2 +9.00 meV. In such a sum each counts as positive where it favours this order. In the model, parallel spins lie 3.3 meV per spin above this order, with the structure held.", "In the model this order is stable against every small turn, so no spiral, canting or other order lies lower.", "In one direction its order has next to no stiffness, since its layers or chains are hardly coupled or since couplings cancel, and a lone layer or chain of such spins never quite orders. So the Monte Carlo's figure is only an estimate: the temperature at which the order spreads across the finite sample that was simulated, or across one of its layers. Whether and where the real crystal orders would depend on its anisotropy and on quantum fluctuations, which are left out.", "The magnons are from linear spin-wave theory without anisotropy. The long waves' speed in the slowest direction couldn't be settled."]}, "run_times": {"this_property": ["r²SCAN+U single point, 15 runs (26 atoms, spin-polarised): from 9 s (36 k-points) to 26 s (32 k-points) on 16 vCPUs (AMD EPYC), summing to 3.4 min.", "r²SCAN+U single point, 10 runs (spin-polarised): from 14 s (13 atoms, 60 k-points) to 46 s (26 atoms, 30 k-points) on 4 vCPUs (AMD EPYC), summing to 4.7 min.", "UppASD, classical Heisenberg Monte Carlo temperature scan with the model's ground state and spin waves (6 spins and 46 couplings per cell, supercells of some thousands of spins): 20 s on 16 vCPUs (Intel Xeon).", "Together these used 79 vCPU-minutes."]}}